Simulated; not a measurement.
{"series": "Ions by the loss of Cl from SiCl₄₋ₙIₙ, in the gas", "what_changes": "the number of Cl ligands that I replaces, n", "about": "These values are gathered from the members' own records, and the series may have further members that aren't given here. A pair of members is compared in the methods that have both. The methods disagree on it if two put it in opposite orders, each by more than any stated margin, and it's otherwise too close to tell if one is within that margin. Signs are counted likewise. A percentage is null where the mean size is within the margin. Agreement between methods doesn't show that they're right.", "quantities": [{"quantity": "the threshold at 0 K of dissociative attachment, with the electron on what is lost, in eV", "methods_and_checks": ["A threshold is the least energy that an electron has to bring for the parts at rest, with no barrier or resonance calculated, and a negative one means that the step gives out energy. Single points in PySCF, in a triple-zeta basis with diffuse functions (quadruple zeta for CCSD(T)), on ωB97X-D3(BJ) structures, with a shared spin–orbit shift and, unless the value is vertical, zero-point energy. A member may never have been made. Each ion has the lowest form that any start reached. Other isomers weren't searched for, and may lie lower. Thresholds of attachment aren't checked against measurements."], "members": [{"member": "e⁻ + SiCl4 → SiCl3 + Cl⁻", "ωB97M-V": 1.15, "PBE0-D3(BJ)": 1.03, "r²SCAN-D4": 0.96, "B2GP-PLYP-D3(BJ)": 1.08, "CCSD(T)": 1.16}, {"member": "e⁻ + SiCl3I → SiCl2I + Cl⁻", "ωB97M-V": 1.02, "PBE0-D3(BJ)": 0.9, "r²SCAN-D4": 0.82, "B2GP-PLYP-D3(BJ)": 0.95, "CCSD(T)": 1.01}, {"member": "e⁻ + SiCl2I2 → SiClI2 + Cl⁻", "ωB97M-V": 0.89, "PBE0-D3(BJ)": 0.78, "r²SCAN-D4": 0.7, "B2GP-PLYP-D3(BJ)": 0.82, "CCSD(T)": 0.87}, {"member": "e⁻ + SiClI3 → SiI3 + Cl⁻", "ωB97M-V": 0.77, "PBE0-D3(BJ)": 0.66, "r²SCAN-D4": 0.57, "B2GP-PLYP-D3(BJ)": 0.7, "CCSD(T)": 0.73}], "agreement": {"margin": 0.05, "all methods": {"on_each_member's_sign": {"agree": 4, "disagree": 0}, "on_each_pair's_order": {"agree": 6, "disagree": 0}}, "PBE0-D3(BJ) against ωB97M-V": {"on_each_member's_sign": {"agree": 4, "disagree": 0}, "on_each_pair's_order": {"agree": 6, "disagree": 0}, "mean_difference": -0.115, "mean_absolute_difference_as_percent_of_the_mean_size": 12.0, "mean_absolute_difference_in_changes_between_members_as_percent_of_their_mean_size": 3.1}, "r²SCAN-D4 against ωB97M-V": {"on_each_member's_sign": {"agree": 4, "disagree": 0}, "on_each_pair's_order": {"agree": 6, "disagree": 0}, "mean_difference": -0.195, "mean_absolute_difference_as_percent_of_the_mean_size": 20.4, "mean_absolute_difference_in_changes_between_members_as_percent_of_their_mean_size": 3.1}, "B2GP-PLYP-D3(BJ) against ωB97M-V": {"on_each_member's_sign": {"agree": 4, "disagree": 0}, "on_each_pair's_order": {"agree": 6, "disagree": 0}, "mean_difference": -0.07, "mean_absolute_difference_as_percent_of_the_mean_size": 7.3, "mean_absolute_difference_in_changes_between_members_as_percent_of_their_mean_size": 0.0}, "CCSD(T) against ωB97M-V": {"on_each_member's_sign": {"agree": 4, "disagree": 0}, "on_each_pair's_order": {"agree": 6, "disagree": 0}, "mean_difference": -0.015, "mean_absolute_difference_as_percent_of_the_mean_size": 2.1, "mean_absolute_difference_in_changes_between_members_as_percent_of_their_mean_size": 12.6}}}, {"quantity": "the threshold at 0 K of dissociative ionisation, in eV", "methods_and_checks": ["A threshold is the least energy that an electron has to bring for the parts at rest, with no barrier or resonance calculated, and a negative one means that the step gives out energy. Single points in PySCF, in a triple-zeta basis with diffuse functions (quadruple zeta for CCSD(T)), on ωB97X-D3(BJ) structures, with a shared spin–orbit shift and, unless the value is vertical, zero-point energy. A member may never have been made. Each ion has the lowest form that any start reached. Other isomers weren't searched for, and may lie lower. The check that follows covers only the members that are marked as within it. On 16 measured thresholds of dissociative ionisation (of halomethanes, three hydrides and three carbonyls), ωB97M-V is off by a mean of 0.25 eV (2.1%), which passes the limit of 3% that was set beforehand, as do its trends."], "members": [{"member": "e⁻ + SiCl4 → SiCl3⁺ + Cl + 2 e⁻", "ωB97M-V": 12.49, "PBE0-D3(BJ)": 12.5, "r²SCAN-D4": 12.51, "B2GP-PLYP-D3(BJ)": 12.43, "CCSD(T)": 12.52}, {"member": "e⁻ + SiCl3I → SiCl2I⁺ + Cl + 2 e⁻", "ωB97M-V": 12.14, "PBE0-D3(BJ)": 12.11, "r²SCAN-D4": 12.11, "B2GP-PLYP-D3(BJ)": 12.02, "CCSD(T)": 12.1}, {"member": "e⁻ + SiCl2I2 → SiClI2⁺ + Cl + 2 e⁻", "ωB97M-V": 11.84, "PBE0-D3(BJ)": 11.77, "r²SCAN-D4": 11.76, "B2GP-PLYP-D3(BJ)": 11.68, "CCSD(T)": 11.76}, {"member": "e⁻ + SiClI3 → SiI3⁺ + Cl + 2 e⁻", "ωB97M-V": 11.58, "PBE0-D3(BJ)": 11.47, "r²SCAN-D4": 11.45, "B2GP-PLYP-D3(BJ)": 11.38, "CCSD(T)": 11.46}], "agreement": {"margin": 0.05, "all methods": {"on_each_member's_sign": {"agree": 4, "disagree": 0}, "on_each_pair's_order": {"agree": 6, "disagree": 0}}, "PBE0-D3(BJ) against ωB97M-V": {"on_each_member's_sign": {"agree": 4, "disagree": 0}, "on_each_pair's_order": {"agree": 6, "disagree": 0}, "mean_difference": -0.05, "mean_absolute_difference_as_percent_of_the_mean_size": 0.5, "mean_absolute_difference_in_changes_between_members_as_percent_of_their_mean_size": 13.2}, "r²SCAN-D4 against ωB97M-V": {"on_each_member's_sign": {"agree": 4, "disagree": 0}, "on_each_pair's_order": {"agree": 6, "disagree": 0}, "mean_difference": -0.055, "mean_absolute_difference_as_percent_of_the_mean_size": 0.5, "mean_absolute_difference_in_changes_between_members_as_percent_of_their_mean_size": 16.5}, "B2GP-PLYP-D3(BJ) against ωB97M-V": {"on_each_member's_sign": {"agree": 4, "disagree": 0}, "on_each_pair's_order": {"agree": 6, "disagree": 0}, "mean_difference": -0.135, "mean_absolute_difference_as_percent_of_the_mean_size": 1.1, "mean_absolute_difference_in_changes_between_members_as_percent_of_their_mean_size": 15.2}, "CCSD(T) against ωB97M-V": {"on_each_member's_sign": {"agree": 4, "disagree": 0}, "on_each_pair's_order": {"agree": 6, "disagree": 0}, "mean_difference": -0.0525, "mean_absolute_difference_as_percent_of_the_mean_size": 0.6, "mean_absolute_difference_in_changes_between_members_as_percent_of_their_mean_size": 16.2}}}, {"quantity": "the threshold at 0 K of dissociative attachment, with the electron on what remains, in eV", "methods_and_checks": ["A threshold is the least energy that an electron has to bring for the parts at rest, with no barrier or resonance calculated, and a negative one means that the step gives out energy. Single points in PySCF, in a triple-zeta basis with diffuse functions (quadruple zeta for CCSD(T)), on ωB97X-D3(BJ) structures, with a shared spin–orbit shift and, unless the value is vertical, zero-point energy. A member may never have been made. Each ion has the lowest form that any start reached. Other isomers weren't searched for, and may lie lower. Thresholds of attachment aren't checked against measurements."], "members": [{"member": "e⁻ + SiCl4 → SiCl3⁻ + Cl", "ωB97M-V": 1.71, "PBE0-D3(BJ)": 1.76, "r²SCAN-D4": 1.84, "B2GP-PLYP-D3(BJ)": 1.75, "CCSD(T)": 1.77}, {"member": "e⁻ + SiCl3I → SiCl2I⁻ + Cl", "ωB97M-V": 1.44, "PBE0-D3(BJ)": 1.48, "r²SCAN-D4": 1.55, "B2GP-PLYP-D3(BJ)": 1.47, "CCSD(T)": 1.47}, {"member": "e⁻ + SiCl2I2 → SiClI2⁻ + Cl", "ωB97M-V": 1.21, "PBE0-D3(BJ)": 1.25, "r²SCAN-D4": 1.3, "B2GP-PLYP-D3(BJ)": 1.24, "CCSD(T)": 1.23}, {"member": "e⁻ + SiClI3 → SiI3⁻ + Cl", "ωB97M-V": 1.01, "PBE0-D3(BJ)": 1.06, "r²SCAN-D4": 1.1, "B2GP-PLYP-D3(BJ)": 1.05, "CCSD(T)": 1.01}], "agreement": {"margin": 0.05, "all methods": {"on_each_member's_sign": {"agree": 4, "disagree": 0}, "on_each_pair's_order": {"agree": 6, "disagree": 0}}, "PBE0-D3(BJ) against ωB97M-V": {"on_each_member's_sign": {"agree": 4, "disagree": 0}, "on_each_pair's_order": {"agree": 6, "disagree": 0}, "mean_difference": 0.045, "mean_absolute_difference_as_percent_of_the_mean_size": 3.4, "mean_absolute_difference_in_changes_between_members_as_percent_of_their_mean_size": 1.7}, "r²SCAN-D4 against ωB97M-V": {"on_each_member's_sign": {"agree": 4, "disagree": 0}, "on_each_pair's_order": {"agree": 6, "disagree": 0}, "mean_difference": 0.105, "mean_absolute_difference_as_percent_of_the_mean_size": 7.8, "mean_absolute_difference_in_changes_between_members_as_percent_of_their_mean_size": 6.0}, "B2GP-PLYP-D3(BJ) against ωB97M-V": {"on_each_member's_sign": {"agree": 4, "disagree": 0}, "on_each_pair's_order": {"agree": 6, "disagree": 0}, "mean_difference": 0.035, "mean_absolute_difference_as_percent_of_the_mean_size": 2.6, "mean_absolute_difference_in_changes_between_members_as_percent_of_their_mean_size": 1.7}, "CCSD(T) against ωB97M-V": {"on_each_member's_sign": {"agree": 4, "disagree": 0}, "on_each_pair's_order": {"agree": 6, "disagree": 0}, "mean_difference": 0.0275, "mean_absolute_difference_as_percent_of_the_mean_size": 2.0, "mean_absolute_difference_in_changes_between_members_as_percent_of_their_mean_size": 8.2}}}]}